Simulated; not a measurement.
{"formula": "Ag", "space_group": "Fm-3m", "property": "relaxed structure and ground state", "method": {"name": "BEEF-vdW", "program": "VASP 6.6.1", "in_general": "The crystal is relaxed with density functional theory in VASP, a plane-wave PAW code, using BEEF-vdW, a nonlocal van der Waals functional that was trained on molecules, solids and surfaces, with spin. DFT starts from a learned potential's guess (PET-MAD or PET-OMat) where that lies near the starting structure, and from the starting structure too where the guess goes far. A few collinear magnetic orders are tried wherever a moment survives, and the relaxation keeps the starting symmetry unless such an order lowers it. All this is at 0 K, for perfectly ordered crystals, without zero-point energy, spin–orbit coupling or a Hubbard U. VASP gives the energies, forces and stresses, and our own optimiser moves the atoms and the cell, with the stress corrected for the finite cutoff."}, "structure": {"cell": {"a": 4.212}, "sites": [["Ag", "4a", 0, 0, 0]], "relaxed_in": "BEEF-vdW", "starting_structure": "a measured one from the Crystallography Open Database", "before_relaxation": {"space_group": "Fm-3m", "cell": {"a": 4.086}, "sites": [["Ag", "4a", 0, 0, 0]]}}, "values": {"volume_Å3_per_atom": 18.68, "density_g_per_cm3": 9.59, "formation_energy_eV_per_atom": 0.0, "band_gap_eV": 0.0, "magnetic_order": "none"}, "measured": ["Measured at 293 K: a = 4.086 Å (Suh et al., Journal of Materials Science, 1988; COD 9013045). The relaxed volume is 9.5% larger."], "notes_on_the_results": {"notes": ["Relaxed Ag: space group Fm-3m, 1 atom in the primitive cell, 18.68 Å³ per atom, 9.59 g/cm³", "Neighbours: Ag has 12 Ag at 2.98 Å [cuboctahedron].", "Formation energy: 0.000 eV per atom, from fcc Ag (space group Fm-3m).", "Magnetism: no moments. No lower state came from starting with parallel spins.", "Band gap (BEEF-vdW): none, so it is a metal. The density of states at the Fermi level, averaged over about 0.1 eV, is 0.29 per eV per atom."]}, "run_times": {"this_calculation": ["VASP, BEEF-vdW single point, 3 runs (1 atom, light settings): from 9 s (13×13×13 k-mesh) to 14 s (13×13×13 k-mesh, spin-polarised) on 16 vCPUs, summing to 36 s.", "The learned potential PET-OMat, finite-difference Hessian to precondition DFT's relaxation, 2 runs (1 atom): 10 to 11 s each on 4 vCPUs (AMD EPYC).", "VASP, BEEF-vdW relaxation, 2 runs (1 atom): 33 s (14×14×14 k-mesh, 2 steps) and 57 s (18×18×18 k-mesh, 3 steps) on 16 vCPUs (AMD EPYC).", "VASP, BEEF-vdW single point with band energies (1 atom, 13×13×13 k-mesh, bands at 199 k-points): 24 s on 16 vCPUs (AMD EPYC).", "Together these used 41 vCPU-minutes."]}}